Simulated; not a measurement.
{"formula": "Sb2O5", "space_group": "C2/c", "property": "effective masses", "method": {"name": "r²SCAN without spin–orbit coupling or phonons, as the bare bands' conductivity masses, averaged over each edge's carriers at 300 K", "program": "The DFT code and BoltzTraP2 26.3.1"}, "notes": ["A carrier's mass is the harmonic mean over directions.", "The distance to the next band is the least at one k-point, among the states within 0.1 eV of the edge.", "Coordinates of k are in the reciprocal axes of the conventional cell.", "The remaining notes are on the crystal's structure and ground state.", "The gap in r²SCAN is typically 20 to 30% too narrow, by our tests."], "caution": "Some of these results are doubtful; see the notes after them.", "structure": {"cell": {"a": 12.697, "b": 4.807, "c": 5.447, "beta": 103.74}, "sites": [["Sb", "8f", 0.1381, 0.241, 0.2805], ["O", "4e", 0, 0.4191, 0.25], ["O", "8f", 0.1029, 0.0848, 0.951], ["O", "8f", 0.2026, 0.4209, 0.6234]], "relaxed_in": "r²SCAN", "starting_structure": "a measured one from the Crystallography Open Database"}, "values": {"electron_mass_mₑ": 0.26, "electron_masses_by_direction_mₑ": {"normal to the bc plane": 0.25, "along b": 0.26, "along c": 0.29}, "electron_density_of_states_mass_mₑ": 0.26, "effective_density_of_conduction_states_at_300_K_per_cm3": 3.3e+18, "conduction_bottom_at": "Γ", "distance_to_the_next_conduction_band_eV": 3.57, "hole_mass_mₑ": 3.8, "hole_masses_by_direction_mₑ": {"at 6° from c": 2.8, "along b": 3.3, "at 6° from the normal to the bc plane": 8.4}, "hole_density_of_states_mass_mₑ": 6.0, "effective_density_of_valence_states_at_300_K_per_cm3": 3.7e+20, "valence_top_at": "near k = (0.24, 0, −0.15)", "distance_to_the_next_valence_band_eV": 0.0}, "ground_state": {"method": "r²SCAN", "program": "dft", "energy_above_hull_meV_per_atom": 0, "magnetic_order": "none"}, "notes_on_the_results": {"notes": ["The gap of these bands, 1.36 eV, is well under HSE06's with spin–orbit coupling, 2.34, so a light band's mass is probably too light."], "on_the_method": {"known_error": "We have no test on bands as narrow as its holes', whose masses depend strongly on the functional, and whose real carriers often hop as small polarons."}}, "run_times": {"this_property": ["r²SCAN single point with band energies, 5 runs (14 atoms, 60 k-points): from 5 s (bands at 104 k-points) to 11 s (bands at 320 k-points) on 16 vCPUs (AMD EPYC), summing to 48 s.", "r²SCAN single point with band energies (14 atoms, 60 k-points, bands at 1 k-point): 7 s on 4 vCPUs (AMD EPYC).", "BoltzTraP2, band interpolation and Boltzmann transport (14 atoms, 6 bands, 620 irreducible k-points): 11 s on 4 vCPUs (AMD EPYC).", "Together these used 14 vCPU-minutes."]}}